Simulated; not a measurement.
{"formula": "NaMgF3", "space_group": "Pnma", "property": "relaxed structure and formation energy", "method": {"name": "r²SCAN", "program": "dft", "known_error": "On oxides and halides in our tests, it missed measured formation enthalpies by 0.07 eV per atom and volumes by 1% on average. Its competing phases and elements may have used one too. Put on one zero, their energies agreed within 0.13 meV per atom in nine of ten, but about one magnetic run in fifty ended in another state."}, "notes": ["A learned potential took the relaxation's first steps, and DFT finished it. No distortion of lower symmetry was looked for, except any that an order of spins or orbitals brings, so the crystal may be unstable against one.", "The hull is built from a list of measured and predicted phases of these elements, in the same method. Most of those were relaxed by a learned potential and then loosely by DFT, which in a few left the potential's cell as it was.", "A label such as F1 counts that element's sites, in the structure's order.", "The formation energy is relative to bcc Na, hcp Mg and F₂ molecules.", "The gap of a halide in r²SCAN is typically 25 to 35% too narrow, by our tests."], "values": {"formation_energy_eV_per_atom": -3.513, "energy_above_hull_meV_per_atom": 0, "cohesive_energy_eV_per_atom": 4.6, "band_gap_eV": 8.04, "gap_is_direct": true, "least_direct_gap_eV": 8.04, "density_g_per_cm3": 3.12, "volume_Å3_per_atom": 11.11, "magnetic_order": "none", "dimensions_of_bonding": 3, "is_polar": false, "nearest_neighbours_Å": {"Mg–F": 1.98, "Na–F": 2.27}, "neighbours": {"Na": "8 F at 2.27 to 2.69 Å [1 more F at 3.12 Å]", "Mg": "6 F at 1.98 Å [MgF₆ octahedron]", "F1": "2 Mg at 1.98 Å (149° apart) and 2 Na at 2.27 and 2.36 Å", "F2": "2 Mg at 1.98 Å (149° apart) and 3 Na (1 at 2.30, 1 at 2.53 and 1 at 2.69 Å)"}, "shortest_distances_of_other_pairs_Å": {"Na–Mg": 3.11, "Na–Na": 3.72, "Mg–Mg": 3.81}, "lowest_mixture_of_other_formulas": [{"formula": "Na2MgF4", "space_group": "Pbam", "share_of_atoms": 0.7, "formation_energy_eV_per_atom": -3.341, "structure_is_from": "Alexandria"}, {"formula": "MgF2", "space_group": "P4_2/mnm", "share_of_atoms": 0.3, "formation_energy_eV_per_atom": -3.835, "structure_is_from": "the Materials Project"}], "energy_above_that_mixture_meV_per_atom": -24}, "measured": ["Measured at 300 K: a = 5.489 Å, b = 7.669 Å and c = 5.362 Å (Mitchell et al., Physics and Chemistry of Minerals, 2007; COD 9010943). The relaxed volume is 1.5% smaller. In the measured cell, the relaxed fractional coordinates put every atom within 0.06 Å of its measured place.", "The measured enthalpy of formation is −3.527 eV per atom, at 298 K, from the enthalpy of precipitation, taken here to be of the form with space group Pnma (Finch et al., Canadian Journal of Chemistry, 1968).", "The measured bulk modulus is 75.6 GPa, at room temperature, by Brillouin spectroscopy, on a single crystal (Zhao and Weidner, Physics and Chemistry of Minerals, 1993).", "The measured isotropic shear modulus is 46.7 GPa, at room temperature, by Brillouin spectroscopy, on a single crystal (Zhao and Weidner, Physics and Chemistry of Minerals, 1993).", "The measured refractive index is 1.364, a mean over directions, for sodium light, at 298 K, on twinned natural crystals (Chao et al., The American Mineralogist, 1961).", "A measured enthalpy of formation is usually for about 298 K, and from the elements in their standard states. It includes zero-point motion and the heat that the compound and its elements take up from 0 K, which a calculated formation energy leaves out.", "Measured: density 3.06 g/cm³ (neighborite, calculated from X-ray cell).", "Measured: density 3.058 g/cm³ (neighborite, X-ray density).", "Measured: density 3.06 g/cm³ (neighborite, calculated from lattice constants, X-ray cell).", "Measured: formation enthalpy -1702 kJ/mol, or -3.527 eV/atom (powder, 298 K, precipitation calorimetry).", "Measured: formation enthalpy -1702 kJ/mol (powder, 298 K, precipitation calorimetry).", "Measured: volume 11.15 Å³/atom (50 K, diffraction).", "Measured: volume 11.28 Å³/atom (diffraction).", "Measured: volume 11.18 Å³/atom (150 K, diffraction)."], "structure": {"cell": {"a": 5.483, "b": 7.622, "c": 5.318}, "sites": [["Na", "4c", 0.0523, 0.25, 0.486], ["Mg", "4a", 0, 0, 0], ["F", "4c", 0.469, 0.25, 0.595], ["F", "8d", 0.2039, 0.5498, 0.7009]], "relaxed_in": "r²SCAN", "before_relaxation": {"source": "a measured one from the Crystallography Open Database", "space_group": "Pnma", "cell": {"a": 5.489, "b": 7.669, "c": 5.362}, "sites": [["Na", "4c", 0.044, 0.25, 0.4906], ["Mg", "4a", 0, 0, 0], ["F", "4c", 0.4727, 0.25, 0.5863], ["F", "8d", 0.2041, 0.547, 0.703]]}}, "notes_on_the_results": {"notes": ["Through its 8 F, Na shares faces with 2 Mg, edges with 4 Na and 4 Mg, and corners with 6 Na and 2 Mg. Through its 6 F, Mg shares faces with 2 Na, edges with 4 Na, and corners with 2 Na and 6 Mg (Mg–F–Mg 149°).", "Only estimates put some other structures of this formula higher, so one may still be lower. They rest partly on a stored DFT result in the DFT code's r²SCAN, and partly on a structure that a learned potential relaxed, and DFT didn't. The nearest are in space groups Cmcm and Pm-3m, and are estimated to lie about 25 and 50 meV per atom higher.", "The relaxed crystal is itself among the listed phases, one from the Materials Project, and the Materials Project or the COD lists a sample in its space group.", "No moments survive from a start with parallel spins.", "The band gap is direct, at Γ. The valence bands are as high at a point near k = (0.03, 0.29, 0.03), to within 0.01 eV. Here k is in the reciprocal axes of the conventional cell."]}, "run_times": {"relaxation_and_ground_state": ["The learned potential PET-MAD, first guess at the structure, which DFT may not use (20 atoms): 10 s on 4 vCPUs (AMD EPYC).", "r²SCAN single point, 2 runs (20 atoms): 18 s (36 k-points, spin-polarised) and 28 s (200 k-points) on 4 vCPUs (Intel Xeon).", "r²SCAN relaxation (20 atoms, 36 k-points, 4 steps): 14 s on 4 vCPUs (Intel Xeon).", "r²SCAN single point with band energies (20 atoms, 36 k-points, bands at 72 k-points): 9 s on 16 vCPUs (AMD EPYC).", "r²SCAN single point with band energies (20 atoms, 36 k-points, bands at 11 k-points): 10 s on 4 vCPUs (AMD EPYC).", "Together these used 7.7 vCPU-minutes."]}}